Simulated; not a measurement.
{"formula": "NiTiO3", "space_group": "R-3", "property": "barrier to an ion's migration", "of": {"ion": "O", "charge": -2, "mechanism": "vacancy", "path": "the easiest"}, "method": {"name": "r²SCAN+U (U = 2.4 eV on Ni and 1.4 eV on Ti) in a supercell, on paths from nudged elastic bands in the learned potential PET-OMat", "program": "The DFT code, with UPET 0.3.1 and ASE 3.30 for the paths", "known_error": "For doubly charged ions in magnets we have compared only two barriers with measurements, and r²SCAN+U was within the measured range for Co in CoO, and 0.4 eV above it for Ni in NiO, where half of that came from a saddle that ended in a higher electronic state."}, "notes": ["The barrier is the least energy, above the lowest form of one isolated vacancy, at which the hops that were found join into an endless path. The energy to make the vacancy, its binding to other defects, and zero-point motion are left out.", "The supercell has 80 atoms and repeats every 10.1 Å, with the crystal's lattice held. The vacancy is made by removing O²⁻, against a uniform background charge, so no polaron goes with it.", "The potential's own figures come from structures that the learned potential PET-OMat relaxed and DFT didn't. The potential was trained on PBE, and has no notion of charge.", "The search follows a limited number of forms and hops, and can miss a lower path.", "Fixed settings of the search for hops, unless a run says otherwise: BFGS relaxes the defect's forms to 0.015 eV/Å or for 150 steps, whichever comes first. Each hop is first relaxed halfway along, in up to 5 of the roomiest ways past the atoms in between. Only hops that may bear on a barrier, and a few more, get a band, by one of those ways. Another way gets one only if its middle lies below that band's top, so a lower way can be missed. A band starts with 5 to 9 images between its ends, and has springs of 1 eV/Å² and the improved tangent. FIRE moves it to 0.3 eV/Å or for 25 steps, and then, with its top image climbing and looser limits for the others, to 0.04 eV/Å or for 80 steps. A band that passes a resting place is split there. A top image that hasn't settled is then moved on its own, by BFGS. A hop is given up if its ends relax to other places, if over 0.12 eV/Å is left on its top image, or if an atom jumps over 2.2 Å between images. In a larger cell BFGS relaxes each form and saddle to 0.01 eV/Å or for 110 steps, with a saddle kept from moving along its band. Any band still running 120 minutes into the search is stopped, and so is any relaxation at 180 minutes.", "Fixed settings of DFT's correction of a hop: it takes up to 10 quasi-Newton steps, which start from the potential's force constants and move no atom over 0.2 Å. They end once the next is predicted to change the energy by under 0.02 eV, or 0.06 after the last that is allowed, and that change is added. A saddle whose first forces reach 0.15 eV/Å (rms) is also tested by a step off it, if any step is left.", "The remaining notes are on the crystal's structure and ground state.", "In our tests on oxides of divalent Mn or Ni, the gap in r²SCAN with a U was mostly too narrow, by up to 1.8 eV.", "r²SCAN+U can choose the wrong magnetic order, or give one to a crystal that really has none."], "caution": "Some of these results are doubtful; see the notes after them.", "structure": {"cell": {"a": 5.042, "c": 13.798}, "sites": [["Ni", "6c", 0, 0, 0.1496], ["Ti", "6c", 0, 0, 0.356], ["O", "18f", 0.0157, 0.7015, 0.2533]], "relaxed_in": "r²SCAN+U (U = 2.4 eV on Ni and 1.4 eV on Ti)", "starting_structure": "a measured one from the Crystallography Open Database"}, "values": {"barrier_eV": 0.95, "path_crosses_the_crystal": "in the ab plane", "hops_calculated_in_DFT": [{"between": "two O sites", "length_Å": 2.63, "saddle_above_the_lowest_form_eV": 0.75}, {"between": "two O sites", "length_Å": 2.68, "direction": "along ⟨1 −1 0⟩", "saddle_above_the_lowest_form_eV": 0.95}, {"between": "two O sites", "length_Å": 2.93, "saddle_above_the_lowest_form_eV": 1.3}], "neighbours_of_the_moving_ion": {"at_the_limiting_saddle": "1 Ti at 1.87 Å and 2 Ni at 1.95 to 2.08 Å", "nearest_other_atom_there": "O at 2.46 Å", "nearest_Ti_there_had_they_not_moved": "1.77 Å", "nearest_Ti_when_it_is_on_its_lattice_site": "2 at 1.87 to 2.10 Å"}, "by_the_learned_potential_alone": {"barrier_without_size_correction_eV": 1.04, "energies_along_the_limiting_hop_without_size_correction_eV": [0.0, 0.25, 0.59, 0.86, 1.04, 0.69, 0.0], "limiting_hop_bows_by_Å": 0.4}}, "ground_state": {"method": "r²SCAN+U", "program": "dft", "energy_above_hull_meV_per_atom": 0, "magnetic_order": "antiferromagnetic"}, "notes_on_the_results": {"notes": ["The barrier isn't corrected for the strain between the defect and its periodic copies, which is often worth 0.1 eV. The potential's correction, from a cell of 320 atoms (14.8 Å), wasn't applied, since its energies shift there against each other by up to 0.20 eV, which for an anion's vacancy may come from a change of its charge in the potential, and not from strain. By a sum over point charges, the charge's interaction with its copies makes the barrier too high by about 0.5 eV divided by the static permittivity, which wasn't calculated.", "The supercell's net moment is 0.0 μB with the vacancy at rest, and 0.0 at the saddle. Each was started from one pattern of spins, and other states of the spins or orbitals, which weren't searched, could shift the barrier.", "On the potential's vacancy and saddle, r²SCAN+U found forces of 0.09 eV/Å (rms). Relaxing them in r²SCAN+U moved atoms by up to 0.08 Å. That took 1 step for the vacancy and 1 step for the saddle.", "Of 11 candidate hops, the potential has a finished band for 6. With no correction for the cell's size, it has the limiting hop's top at 1.04 eV. The lowest hops that this calculation left to the potential are one of 2.85 Å, with its top at 1.35 eV; one of 2.94 Å in the ab plane, at 1.56 eV; one of 3.13 Å along ⟨1 −1 0⟩, at 2.55 eV. Those with no finished band include one of 2.93 Å, whose roughly relaxed middle lies at 3.01 eV.", "Joining hops into one network in all three directions takes 1.30 eV, by a calculation that rests partly on structures which only the potential relaxed.", "To the potential this lattice is squeezed, with a mean pressure of 4.4 GPa, which can shift its own values. PET-OMat learned the oxides and fluorides of Ni with a Hubbard U. PET-OMat takes no spins as input, and learned mostly from parallel ones.", "In the supercell the potential has 1.04 eV for the saddle that limits its own easiest path, and on the same structures, with no atom moved, a second potential, MACE-MPA-0, has 1.07 eV."]}, "run_times": {"this_property": ["The learned potential PET-OMat, relaxations and nudged elastic bands for a vacancy's hops, then single points of the smaller cell in MACE-MPA-0 (79 atoms, at least 6 paths, minima and saddles relaxed again with 319 atoms): 4.3 min on 16 vCPUs (AMD EPYC).", "The learned potential PET-OMat, finite-difference Hessian to precondition DFT's steps, 4 runs (79 atoms): 40 to 60 s each on 4 vCPUs (AMD EPYC), summing to 3.5 min.", "r²SCAN+U single point, 8 runs (79 atoms, 1 k-point, spin-polarised, charged cell): 60 to 93 s each on 4 vCPUs (AMD EPYC), summing to 10 min.", "Together these used 2.0 vCPU-hours."]}}